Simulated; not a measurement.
{"formula": "V2CS2", "space_group": "P-3m1", "property": "band gap", "method": {"name": "HSE06, without phonons or spin–orbit coupling", "program": "dft", "known_error": "In our tests HSE06 closed several narrow gaps, of up to 0.3 eV, and an optical one of 0.75 eV. A zero can also be false where the real crystal has a lower symmetry."}, "notes": ["The calculation keeps the crystal's symmetry, so it could miss a gap that needs orbitals or charges to order, or atoms to pair."], "values": {"band_gap_eV": 0.0}, "structure": {"cell": {"a": 3.052, "c": 8.413}, "sites": [["V", "2d", "1/3", "2/3", 0.1291], ["C", "1a", 0, 0, 0], ["S", "2d", "1/3", "2/3", 0.6854]], "relaxed_in": "r²SCAN+rVV10", "starting_structure": "a calculated one from the Alexandria database"}, "ground_state": {"method": "r²SCAN+rVV10", "program": "dft", "energy_above_hull_meV_per_atom": 184, "band_gap_eV": 0.0, "magnetic_order": "none"}, "run_times": {"this_property": ["HSE06 single point with band energies (5 atoms, 243 k-points, bands at 7 k-points): 13 s on 16 vCPUs (AMD EPYC).", "HSE06 single point (5 atoms, 243 k-points): 10 s on 16 vCPUs (AMD EPYC).", "Together these used 6.1 vCPU-minutes."]}}